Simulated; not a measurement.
{"formula": "Ra2H2Te", "space_group": "I4/mmm", "property": "relaxed structure and formation energy", "method": {"name": "r²SCAN+rVV10", "program": "dft", "known_error": "On compounds with a large volume per atom in our tests, it missed measured formation enthalpies by 0.06 eV per atom and volumes by 1.7% on average."}, "notes": ["A learned potential took the relaxation's first steps, and DFT finished it. No distortion of lower symmetry was looked for, except any that an order of spins or orbitals brings, so the crystal may be unstable against one.", "The values with spin–orbit coupling rest on a further run, with no atom moved. All the others leave it out.", "The hull is built from a list of measured and predicted phases of these elements, in the same method. Most of those were relaxed by a learned potential and then loosely by DFT, which in a few left the potential's cell as it was.", "The formation energy leaves out zero-point energy, which matters with so much hydrogen.", "The formation energy is relative to bcc Ra, H₂ molecules and trigonal Te.", "Our list of phases has no other structure of this formula, so none was compared.", "Nearly all the compounds of Ra from which the hull is built are copies of like elements' compounds, so a missing competing phase is likelier than usual.", "Radium has no stable isotope, so this crystal is radioactive.", "The gap in r²SCAN+rVV10 is typically 20 to 30% too narrow, by our tests.", "With spin–orbit coupling a gap in r²SCAN+rVV10 is usually too narrow, so it needn't be nearer the real one than the gap without."], "values": {"formation_energy_eV_per_atom": -1.145, "energy_above_hull_meV_per_atom": 0, "cohesive_energy_eV_per_atom": 3.25, "band_gap_eV": 2.17, "gap_is_direct": false, "least_direct_gap_eV": 2.19, "density_g_per_cm3": 6.67, "volume_Å3_per_atom": 28.94, "magnetic_order": "none", "formation_energy_with_spin_orbit_eV_per_atom": -1.144, "band_gap_with_spin_orbit_eV": 1.9, "least_direct_gap_with_spin_orbit_eV": 1.93, "dimensions_of_bonding": 3, "is_polar": false, "nearest_neighbours_Å": {"Ra–H": 2.74, "Ra–Te": 3.76}, "neighbours": {"Ra": "4 H at 2.74 Å and 4 Te at 3.76 Å [RaH₄Te₄ square antiprism]", "H": "4 Ra at 2.74 Å", "Te": "8 Ra at 3.76 Å"}, "lowest_mixture_of_other_formulas": [{"formula": "RaH2", "space_group": "Pnma", "share_of_atoms": 0.6, "formation_energy_eV_per_atom": -0.56, "structure_is_by_analogy": true}, {"formula": "RaTe", "space_group": "Fm-3m", "share_of_atoms": 0.4, "formation_energy_eV_per_atom": -1.994, "structure_is_by_analogy": true}], "energy_above_that_mixture_meV_per_atom": -11}, "structure": {"cell": {"a": 4.5, "c": 14.289}, "sites": [["Ra", "4e", 0, 0, 0.36], ["H", "4d", 0, 0.5, 0.25], ["Te", "2a", 0, 0, 0]], "relaxed_in": "r²SCAN+rVV10", "before_relaxation": {"source": "a guess, made by putting other elements into another crystal's structure, with its cell estimated from like compounds, by learned potentials and a fit to DFT's volumes", "space_group": "I4/mmm", "cell": {"a": 4.412, "c": 15.183}, "sites": [["Ra", "4e", 0, 0, 0.359], ["H", "4d", 0, 0.5, 0.25], ["Te", "2a", 0, 0, 0]]}}, "notes_on_the_results": {"notes": ["Through its 4 H and 4 Te, Ra shares faces with 5 Ra, edges with 8 Ra, and corners with 8 Ra.", "The relaxed crystal is itself among the listed phases, one built by analogy with a form of Ba₂H₂Te.", "No moments survive from a start with parallel spins.", "The band gap is indirect, from a point near k = (0.03, 0.03, 0) to the zone-boundary point k = (0, 0, 1). The least direct gap lies at the zone-boundary point k = (0, 0, 1). Here k is in the reciprocal axes of the conventional cell."]}, "run_times": {"relaxation_and_ground_state": ["The learned potential PET-MAD, first guess at the structure, which DFT may not use (5 atoms): 12 s on 4 vCPUs (AMD EPYC).", "r²SCAN+rVV10 single point, 3 runs (5 atoms): from 14 s (36 k-points) to 28 s (75 k-points, spin-polarised) on 4 vCPUs (Intel Xeon), summing to 68 s.", "r²SCAN+rVV10 relaxation, 2 runs (5 atoms, 75 k-points): 20 s (2 steps) and 43 s (7 steps) on 4 vCPUs (Intel Xeon).", "r²SCAN+rVV10 single point with band energies, 2 runs (5 atoms, 75 k-points): 14 s (bands at 54 k-points) and 18 s (bands at 6 k-points) on 4 vCPUs (Intel Xeon).", "r²SCAN+rVV10+SOC single point with band energies (5 atoms, 36 k-points, bands at 8 k-points): 46 s on 4 vCPUs (Intel Xeon).", "r²SCAN+rVV10+SOC single point with band energies (5 atoms, 36 k-points, with a search for the band edges over many further k-points): 40 s on 16 vCPUs (Intel Xeon).", "Together these used 25 vCPU-minutes."]}}